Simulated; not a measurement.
{"formula": "Cs4Pa3UO12", "space_group": "Im-3m", "property": "magnetic ground state among collinear orders", "method": {"name": "r²SCAN", "program": "dft", "known_error": "On compounds of Ce, Yb and the actinides in our tests, it told rightly whether a magnet has a net moment or is an antiferromagnet in 29 of 41, and gave moments to 30 of 43 that have no magnetic order. Its competing phases and elements may have used any of our builds. Put on one zero, their energies agreed within 0.13 meV per atom in nine of ten, but about one magnetic run in fifty ended in another state."}, "notes": ["The moments are spins alone, and a site's is that within a sphere whose radius is about 0.4 of its atom's shortest bond.", "The values with spin–orbit coupling rest on a further run, with no atom moved and the spins started along c. All the others leave it out. A small change in an actinide's spin doesn't show that the coupling matters little.", "Few compounds of Pa have been made, so a missing competing phase is likelier than usual.", "A partly filled 5f shell has several states in r²SCAN, and a calculation can end in one that is up to 0.1 eV per atom above the lowest, with another gap and another ranking of the magnetic orders.", "The moments on uranium are the spins alone, without the orbital moment, which opposes the spin and is usually as large or larger. The real moments on uranium, and their order, may be quite different, or they may vanish.", "r²SCAN puts the filled 5f levels of uranium too high and the empty ones too low, so the real gap may be much wider than r²SCAN's, as it was by 1.5 to 2 eV in our tests of three dioxides.", "With spin–orbit coupling a gap in r²SCAN is usually too narrow, so it needn't be nearer the real one than the gap without."], "caution": "Some of these results are doubtful; see the notes after them.", "structure": {"cell": {"a": 8.838}, "sites": [["Cs", "8c", 0.25, 0.25, 0.25], ["Pa", "6b", 0, 0.5, 0.5], ["U", "2a", 0, 0, 0], ["O", "12d", 0.25, 0, 0.5], ["O", "12e", 0.2486, 0, 0]], "relaxed_in": "r²SCAN", "starting_structure": "a calculated one from the Alexandria database"}, "values": {"magnetic_order": "ferromagnetic", "kind_of_order_is_decided_in_this_method": false, "net_moment_μB_per_formula_unit": 1.0, "magnetisation_T": 0.034, "site_moments_μB": {"U": 0.93}, "with_spin_orbit": {"sizes_of_spin_moments_μB": {"U": 0.86}, "net_spin_moment_μB_per_formula_unit": 0.94}, "without_it_on_the_same_k_points": {"sizes_of_spin_moments_μB": {"U": 0.93}, "net_spin_moment_μB_per_formula_unit": 1.0}, "list_of_orders": [{"order": "spins opposed in half of the U–U pairs at 7.65 Å", "energy_meV_per_magnetic_atom": -0.2}, {"order": "spins opposed in all of the U–U pairs at 7.65 Å", "energy_meV_per_magnetic_atom": -0.1}, {"order": "parallel spins", "energy_meV_per_magnetic_atom": 0}, {"order": "no moments", "energy_meV_per_magnetic_atom": 642}]}, "ground_state": {"method": "r²SCAN", "program": "dft", "energy_above_hull_meV_per_atom": 4}, "notes_on_the_results": {"notes": ["By their coarse meshes of k-points, the list's energies can be several meV off.", "The magnetic order is undecided, since the lowest states are too close to rank with confidence. One of them has opposed spins and no net moment, and the values are for another. The spins lie 7.7 Å or more apart and hardly couple, so they would be paramagnetic at all but the lowest temperatures.", "No state is clearly lower than this one, of those found from four collinear starts. The list's distances and energies, per U, are from rougher runs with fewer k-points, on the structure relaxed from parallel spins. With the full k-points, and relaxed only where that promised a gain, the best other state lies 0.2 meV per U lower. That is so slight that parallel spins are shown by convention. In the list, the state at +642 is a metal."]}}